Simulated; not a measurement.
{"formula": "CuGe13Si17P", "space_group": "Pm", "property": "plasma frequency and Fermi velocity", "method": {"name": "r²SCAN", "program": "The DFT code and BoltzTraP2 26.3.1", "known_error": "In our tests on 28 metals, its plasma frequencies missed the measured ones by 13% in the median and were mostly too high, most of all in the magnets Fe and FeSn, at 1.7 and 2.6 times the measured."}, "notes": ["BoltzTraP2 interpolated the bands from 624 irreducible k-points. The sums over the Fermi surface are at 300 K, without spin–orbit coupling. The plasma frequency is Drude's, unscreened. All electrons are taken to have one mean free path λ, which isn't calculated. Correlations that make electrons heavier are left out."], "caution": "Some of these results are doubtful; see the notes after them.", "structure": {"cell": {"a": 5.581, "b": 3.923, "c": 30.493, "beta": 90.1}, "sites": [["Cu", "1a", -0.0029, 0, 0.0001], ["Ge", "1a", 0.0455, 0, 0.6261], ["Ge", "1a", 0.0475, 0, 0.8853], ["Ge", "1a", 0.0515, 0, 0.1136], ["Ge", "1a", 0.2938, 0, 0.4346], ["Ge", "1a", 0.2968, 0, 0.6926], ["Ge", "1b", 0.5412, 0.5, 0.1818], ["Ge", "1b", 0.5416, 0.5, 0.9431], ["Ge", "1b", 0.555, 0.5, 0.4346], ["Ge", "1b", 0.5561, 0.5, 0.6909], ["Ge", "1b", 0.7931, 0.5, 0.1169], ["Ge", "1b", 0.8028, 0.5, 0.2462], ["Ge", "1b", 0.8053, 0.5, 0.5008], ["Ge", "1b", 0.8075, 0.5, 0.7569], ["Si", "1a", 0.0449, 0, 0.3697], ["Si", "1a", 0.0552, 0, 0.5003], ["Si", "1a", 0.0532, 0, 0.2443], ["Si", "1a", 0.0567, 0, 0.7581], ["Si", "1a", 0.293, 0, 0.1802], ["Si", "1a", 0.3026, 0, 0.9509], ["Si", "1a", 0.3017, 0, 0.3077], ["Si", "1a", 0.3051, 0, 0.5628], ["Si", "1a", 0.31, 0, 0.0487], ["Si", "1a", 0.3075, 0, 0.8209], ["Si", "1b", 0.5411, 0.5, 0.054], ["Si", "1b", 0.5458, 0.5, 0.5638], ["Si", "1b", 0.5445, 0.5, 0.3091], ["Si", "1b", 0.5483, 0.5, 0.8196], ["Si", "1b", 0.7961, 0.5, 0.626], ["Si", "1b", 0.7997, 0.5, 0.8811], ["Si", "1b", 0.8027, 0.5, 0.3703], ["P", "1b", 0.8106, 0.5, 0.0005]], "relaxed_in": "r²SCAN", "starting_structure": "a calculated one from the Open Quantum Materials Database"}, "values": {"plasma_frequency_eV": 0.86, "rms_fermi_velocity_1e5_m_per_s": 2.83, "resistivity_times_mean_free_path_1e-16_ohm_m2": 210, "lowest_plasma_frequency_eV": 0.41, "highest_plasma_frequency_eV": 1.06, "resistivity_times_mean_free_path_along_best_axis_1e-16_ohm_m2": 157, "resistivity_times_mean_free_path_along_worst_axis_1e-16_ohm_m2": 583}, "ground_state": {"method": "r²SCAN", "program": "dft", "energy_above_hull_meV_per_atom": 47, "magnetic_order": "none"}, "notes_on_the_results": {"notes": ["The plasma frequency is 1.06 eV along b, 0.95 along a and 0.41 along c, with a root mean square of 0.86. On their own k-mesh, these sums have 0.073 states per eV and atom at the Fermi level.", "The resistivity times λ is 157 × 10⁻¹⁶ Ω m² along b, 161 along a and 583 along c, with a harmonic mean of 210.", "In this method it has few carriers, whose number rests on a slight overlap of the bands, so these figures are only rough."]}, "run_times": {"this_property": ["r²SCAN single point with band energies, 7 runs (32 atoms, 70 k-points): from 46 s (bands at 35 k-points) to 5.9 min (bands at 624 k-points) on 16 vCPUs (AMD EPYC), summing to 20 min.", "BoltzTraP2, band interpolation and Boltzmann transport, 4 runs (32 atoms, 7 bands): from 2 s (35 irreducible k-points) to 4 s (624 irreducible k-points) on 4 vCPUs (AMD EPYC), summing to 11 s.", "Together these used 5.5 vCPU-hours."]}}